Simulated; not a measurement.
{"formula": "GaV2O6", "space_group": "Cm", "property": "electronic permittivity and Born charges", "method": {"name": "HSE06 perturbation theory, with the ions held, on the structure from r²SCAN+U (U = 1 eV on V), in its magnetic order", "program": "dft", "known_error": "In our tests of HSE06 on 15 magnetic insulators, beside four in which it gave no value or didn't finish, the electronic permittivity was typically 6% from the measured one, and no crystal's mean error was much over 10%, except in two compounds of Eu, whose values were 20 and 51% too high."}, "notes": ["The indices and the reflectance, at normal incidence, hold well below the gap and above the vibrations, and the polarisability is by Clausius and Mossotti's relation. A single permittivity is a mean over directions, and the single index and the reflectance follow from the mean electronic permittivity. The principal indices are listed lowest first, and the birefringence is their spread.", "Tensors have x along a and y in the plane of a and b, and a Born tensor is that of the atom at its site's listed position, with a row for each direction of the field. An element's sites are numbered in the structure's order.", "The remaining notes are on the crystal's structure and ground state.", "r²SCAN+U can choose the wrong magnetic order, or give one to a crystal that really has none.", "A U can give moments to a compound with one d electron that really has none, as it does the metal SrVO₃, and VO₂, whose ions really pair."], "caution": "Some of these results are doubtful; see the notes after them.", "structure": {"cell": {"a": 9.725, "b": 3.319, "c": 6.968, "beta": 95.01}, "sites": [["Ga", "2a", 0, 0, 0], ["V", "2a", 0.2427, 0, 0.6736], ["V", "2a", 0.7269, 0, 0.294], ["O", "2a", 0.091, 0, 0.765], ["O", "2a", 0.1722, 0, 0.3825], ["O", "2a", 0.3675, 0, 0.8583], ["O", "2a", 0.5891, 0, 0.0893], ["O", "2a", 0.7855, 0, 0.5844], ["O", "2a", 0.8737, 0, 0.1889]], "relaxed_in": "r²SCAN+U (U = 1 eV on V)", "starting_structure": "a calculated one from the Alexandria database"}, "values": {"electronic_permittivity": 4.26, "refractive_index": 2.06, "principal_refractive_indices": [1.984, 2.101, 2.106], "birefringence": 0.123, "reflectance_below_the_gap": 0.121, "electronic_polarisability_Å3_per_formula_unit": 13.9, "electronic_permittivity_tensor": [[3.97, 0, 0.13], [0, 4.41, 0], [0.13, 0, 4.4]], "born_charges_e": [{"site": "Ga", "mean": 4.2, "tensor": [[4.68, 0, -0.78], [0, 3.59, 0], [0.25, 0, 4.32]]}, {"site": "V1", "mean": 4.71, "tensor": [[3.94, 0, 0.74], [0, 5.9, 0], [0.66, 0, 4.29]]}, {"site": "V2", "mean": 3.83, "tensor": [[3.39, 0, 0.28], [0, 4.13, 0], [-0.37, 0, 3.97]]}, {"site": "O1", "mean": -1.78, "tensor": [[-2.98, 0, 1.36], [0, -0.79, 0], [1.14, 0, -1.56]]}, {"site": "O2", "mean": -2.23, "tensor": [[-0.71, 0, -0.18], [0, -3.72, 0], [-0.21, 0, -2.25]]}, {"site": "O3", "mean": -2.21, "tensor": [[-2.51, 0, -1.59], [0, -1.61, 0], [-1.89, 0, -2.52]]}, {"site": "O4", "mean": -2.21, "tensor": [[-2.29, 0, -0.97], [0, -1.94, 0], [-1.06, 0, -2.39]]}, {"site": "O5", "mean": -2.35, "tensor": [[-0.48, 0, -0.06], [0, -4.62, 0], [0.06, 0, -1.94]]}, {"site": "O6", "mean": -1.97, "tensor": [[-3.05, 0, 1.21], [0, -0.94, 0], [1.42, 0, -1.91]]}]}, "ground_state": {"method": "r²SCAN+U", "program": "dft", "energy_above_hull_meV_per_atom": 79, "magnetic_order": "ferromagnetic", "kind_of_order_is_decided_in_this_method": false}, "notes_on_the_results": {"notes": ["Where the gap without exact exchange is narrow or closed, as it is here, HSE06's electronic permittivity can be far off.", "The structure's stability wasn't tested in HSE06. In r²SCAN+U a vibration at Γ is imaginary, at 52i cm⁻¹.", "The remaining notes are on the crystal's structure and ground state.", "The magnetic order is undecided, since the lowest states are too close to rank with confidence.", "The gap depends on the order: in r²SCAN+U and on the same k-points, another state, with opposed spins and no net moment, has a gap that is 0.08 eV wider."]}, "run_times": {"this_property": ["HSE06 single point (9 atoms, 80 k-points, spin-polarised): 2.7 min on 16 vCPUs (AMD EPYC).", "HSE06 DFPT permittivity and Born charges with their ground state (9 atoms, 80 k-points, spin-polarised): 22 min on 32 vCPUs (AMD EPYC).", "Together these used 13 vCPU-hours."]}}